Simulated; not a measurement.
{"series": "The residual resistivity of Ta (bcc) with Cu on sites of Ta", "what_changes": "their number", "about": "These values are gathered from the members' own records, and the series may have further members that aren't given here. A pair of members is compared in the methods that have both. The methods disagree on it if two put it in opposite orders, each by more than any stated margin, and it's otherwise too close to tell if one is within that margin. Signs are counted likewise. A percentage is null where the mean size is within the margin. Agreement between methods doesn't show that they're right.", "quantities": [{"quantity": "the residual resistivity, in µΩ·cm", "methods_and_checks": ["The Kubo–Greenwood formula on plane-wave DFT in VASP, with our own extrapolation from an added scattering rate η to none, in three random supercells of about 200 sites, with their atoms at rest after relaxations by a learned potential and then PBEsol. The cells' scatter leaves a value unsure by several per cent or more, in all the methods alike, so close members' order is unsure. We didn't calculate whether a crystal would hold so much disorder. We compared about 680 of our results with about 3 defects for each 100 sites, in PBEsol, with the dilute limit by another method and program, which they needn't match exactly. In hosts with ample carriers, about 530 defects with no spin gave a median of 0.99 times that limit, with four fifths between 0.78 and 1.22 times, and all between 0.3 and 2.5. Another 70 weak scatterers, whose limit is under 5 µΩ·cm, gave 0.8 to 2.3 times, and 34 that were run with spin 0.2 to 1.9. In semimetals and other hosts with few carriers, 46 gave 0.1 to 3.3 times. That leaves out the cases that we call unresolved and ten whose guests lay in another place, and no larger amount was compared. The functionals share these errors, so their spread is no bound on them. This method narrowly passed its lab check on crystals. r²SCAN (or PBEsol, for three with moments) was off by a factor of 1.32 on average, where our limit for passing is 1.35, against the measured residual resistivities of 21 crystals with 2 to 26% of vacancies or solutes. It gave 0.6 to 1.3 times the measured value, but 3.5 times for one nitride whose perfect crystal is unstable. It put in the right order all ten pairs that differ only in amount, and whose measured values differ by over 20%. None had interstitials or exchanged atoms, and none was of NiAl, TiN, Ru, Mo, Rh or Ir."], "members": [{"member": "3.0 for each 100 of all its sites", "r²SCAN": 13.5, "PBEsol": 13.6, "LDA": 13.7}, {"member": "6.0 for each 100 of all its sites", "r²SCAN": 28.1, "PBEsol": 26.9, "LDA": 26.7}, {"member": "12.0 for each 100 of all its sites", "r²SCAN": 55.7, "PBEsol": 53.1, "LDA": 51.7}], "agreement": {"margin": 2.0, "all methods": {"on_each_member's_sign": {"agree": 3, "disagree": 0}, "on_each_pair's_order": {"agree": 3, "disagree": 0}}, "PBEsol against r²SCAN": {"on_each_member's_sign": {"agree": 3, "disagree": 0}, "on_each_pair's_order": {"agree": 3, "disagree": 0}, "mean_difference": -1.23, "mean_absolute_difference_as_percent_of_the_mean_size": 4.0, "mean_absolute_difference_in_changes_between_members_as_percent_of_their_mean_size": 6.4}, "LDA against r²SCAN": {"on_each_member's_sign": {"agree": 3, "disagree": 0}, "on_each_pair's_order": {"agree": 3, "disagree": 0}, "mean_difference": -1.73, "mean_absolute_difference_as_percent_of_the_mean_size": 5.8, "mean_absolute_difference_in_changes_between_members_as_percent_of_their_mean_size": 10.0}}}]}